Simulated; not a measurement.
{"formula": "EuMnFeCmO6", "space_group": "F-43m", "property": "magnetic ground state among collinear orders", "method": {"name": "r²SCAN+U (U = 1.7 eV on Mn and 2.5 eV on Fe)", "program": "dft", "known_error": "On oxides and halides with a U in our tests, it told rightly whether a magnet has a net moment or is an antiferromagnet in 158 of 184, missed measured ordered moments by 0.3 μB on average, and gave an order to 10 of 11 that really have none."}, "notes": ["The moments are spins alone, and a site's is that within a sphere whose radius is about 0.4 of its atom's shortest bond.", "The values with spin–orbit coupling rest on a further run, with no atom moved and the spins started along c. All the others leave it out.", "Moments that are too large can reverse the polarisation's sign, as they do in iron.", "Nearly all the compounds of Cm from which the hull is built are copies of like elements' compounds, so a missing competing phase is likelier than usual.", "r²SCAN can make the volume of a compound of divalent Eu 5% too small."], "caution": "Some of these results are doubtful; see the notes after them.", "values": {"magnetic_order": "ferrimagnetic", "net_moment_μB_per_formula_unit": 8.0, "magnetisation_T": 0.83, "site_moments_μB": {"Eu": -6.59, "Mn": 2.66, "Fe": 3.79, "Cm": 6.7, "O": 0.1}, "with_spin_orbit": {"sizes_of_spin_moments_μB": {"Eu": 6.56, "Mn": 2.67, "Fe": 3.79, "Cm": 6.53}, "net_spin_moment_μB_per_formula_unit": 7.88}, "without_it_on_the_same_k_points": {"sizes_of_spin_moments_μB": {"Eu": 6.59, "Mn": 2.67, "Fe": 3.8, "Cm": 6.7}, "net_spin_moment_μB_per_formula_unit": 8.01}, "list_of_orders": [{"order": "the ground state's order (spins opposed in none of the Cm–Mn pairs at 3.33 Å, none of the Fe–Mn pairs at 3.84 Å, none of the Cm–Cm pairs at 5.43 Å, all of the Eu–Mn pairs at 3.33 Å and all of the Cm–Eu pairs at 3.84 Å)", "energy_meV_per_magnetic_atom": -29}, {"order": "Eu and Cm opposed to Mn and Fe (spins opposed in all of the Cm–Mn pairs at 3.33 Å, none of the Fe–Mn pairs at 3.84 Å, none of the Cm–Cm pairs at 5.43 Å, all of the Eu–Mn pairs at 3.33 Å and none of the Cm–Eu pairs at 3.84 Å)", "energy_meV_per_magnetic_atom": -29}, {"order": "Cm opposed to Eu, Mn and Fe (spins opposed in all of the Cm–Mn pairs at 3.33 Å, none of the Fe–Mn pairs at 3.84 Å, none of the Cm–Cm pairs at 5.43 Å, none of the Eu–Mn pairs at 3.33 Å and all of the Cm–Eu pairs at 3.84 Å)", "energy_meV_per_magnetic_atom": -6.7}, {"order": "parallel spins", "energy_meV_per_magnetic_atom": 0}, {"order": "Eu and Mn opposed to Fe and Cm (spins opposed in all of the Cm–Mn pairs at 3.33 Å, all of the Fe–Mn pairs at 3.84 Å, none of the Cm–Cm pairs at 5.43 Å, none of the Eu–Mn pairs at 3.33 Å and all of the Cm–Eu pairs at 3.84 Å)", "energy_meV_per_magnetic_atom": 23}, {"order": "Eu, Mn and Cm opposed to Fe (spins opposed in none of the Cm–Mn pairs at 3.33 Å, all of the Fe–Mn pairs at 3.84 Å, none of the Cm–Cm pairs at 5.43 Å, none of the Eu–Mn pairs at 3.33 Å and none of the Cm–Eu pairs at 3.84 Å)", "energy_meV_per_magnetic_atom": 25}, {"order": "Eu and Fe opposed to Mn and Cm (spins opposed in none of the Cm–Mn pairs at 3.33 Å, all of the Fe–Mn pairs at 3.84 Å, none of the Cm–Cm pairs at 5.43 Å, all of the Eu–Mn pairs at 3.33 Å and all of the Cm–Eu pairs at 3.84 Å)", "energy_meV_per_magnetic_atom": 30}, {"order": "Eu, Fe and Cm opposed to Mn (spins opposed in all of the Cm–Mn pairs at 3.33 Å, all of the Fe–Mn pairs at 3.84 Å, none of the Cm–Cm pairs at 5.43 Å, all of the Eu–Mn pairs at 3.33 Å and none of the Cm–Eu pairs at 3.84 Å)", "energy_meV_per_magnetic_atom": 31}]}, "structure": {"cell": {"a": 7.674}, "sites": [["Eu", "4a", 0, 0, 0], ["Mn", "4c", 0.25, 0.25, 0.25], ["Fe", "4d", 0.75, 0.75, 0.75], ["Cm", "4b", 0.5, 0.5, 0.5], ["O", "24g", 0.0051, 0.25, 0.25]], "relaxed_in": "r²SCAN+U (U = 1.7 eV on Mn and 2.5 eV on Fe)", "starting_structure": "a guess, made by putting other elements into another crystal's structure, with its cell estimated from like compounds, by learned potentials and a fit to DFT's volumes"}, "ground_state": {"method": "r²SCAN+U", "program": "dft", "energy_above_hull_meV_per_atom": 107}, "notes_on_the_results": {"notes": ["By their coarse meshes of k-points, the list's energies can be several meV off.", "The polarisation is averaged over about 0.1 eV, and is negative since it favours the minority spin.", "Spins are opposed in all of the Eu–Fe pairs at 3.32 Å and in all of the Eu–Mn pairs at 3.32 Å. The pairs of Mn, Fe and Cm spins that O bridges at over 140° are Fe–O–Mn at 3.84 Å (180°); and Cm–O–Cm at 5.43 Å (178°).", "This is the lowest state found from 28 collinear starts. The list's distances and energies, per Eu or Mn or Fe or Cm atom, are from rougher runs with fewer k-points, on the structure to which parallel spins first relaxed. With the two compared states relaxed and with the full k-points, this state lies 20 meV per Eu or Mn or Fe or Cm atom below parallel spins. The list leaves out further states, from −5.7 up.", "Parallel spins gain 7.8 meV per Eu or Mn or Fe or Cm atom on leaving the crystal's symmetry, under which the electrons share a degenerate level's orbitals equally. That comes from filling some of those orbitals rather than others, together with the distortion, and mostly from the filling if the atoms hardly move. The comparison of the orders allows for it.", "The electrons with a U may settle in several states, and this is the lowest that a search found in this cell. A run that starts from free atoms' orbitals, with high parallel spins, ends instead in another metallic state. Before DFT's relaxation, which may have begun from a structure that a learned potential had relaxed, that lies 2 meV per atom above the lowest state that a search of the orbitals finds.", "The majority spin has a gap of 1.80 eV, with the Fermi level within 0.05 eV of its upper edge. r²SCAN puts europium's filled 4f states too high, which often closes a gap, and then makes its magnetic order and spin polarisation unreliable. In that functional the crystal's electrons nearly fill whole bands, so the real one may well be a semiconductor.", "Spin–orbit coupling takes the ground state's density of states at the Fermi level from 0.20 to 0.47 per eV per atom."]}}